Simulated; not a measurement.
{"formula": "La2YCoSn", "space_group": "P4/mmm", "property": "electric field gradients and quadrupole couplings", "method": {"name": "r²SCAN", "program": "dft", "known_error": "In our tests on 74 crystals, 83 quadrupole couplings of various elements lay typically 10% from the measured ones, and within 25% four times in five, though small ones can be far off."}, "notes": ["The gradients are for atoms at rest. Vzz is the tensor's principal value of largest size. A coupling is the size of eQVzz/h, for the isotope's tabulated quadrupole moment Q (Stone, IAEA, INDC(NDS)-0833, 2021).", "Spin–orbit coupling is left out, which can move the gradients at and beside Sn. In our tests it moved some heavy elements' by next to nothing, and Bi's in Bi₂Se₃ by over half.", "The remaining notes are on the crystal's structure and ground state.", "r²SCAN puts the magnetic metals Cr, Fe and Co too low in energy beside many of their compounds, so one that has been made can seem unstable, most of all where that element is among its competing phases."], "caution": "Some of these results are doubtful; see the notes after them.", "structure": {"cell": {"a": 5.077, "c": 5.486}, "sites": [["La", "2e", 0, 0.5, 0.5], ["Y", "1a", 0, 0, 0], ["Co", "1b", 0, 0, 0.5], ["Sn", "1c", 0.5, 0.5, 0]], "relaxed_in": "r²SCAN", "starting_structure": "a calculated one from the Alexandria database"}, "values": {"sites": {"La": {"Vzz_1e21_V_per_m2": 23.8, "asymmetry": 0.61, "isotope": "139La", "quadrupole_coupling_size_MHz": 119, "highest_NQR_line_MHz": 24.4}, "Y": {"Vzz_1e21_V_per_m2": -13.9, "asymmetry": 0.0}, "Co": {"Vzz_1e21_V_per_m2": -12.0, "asymmetry": 0.0, "Vzz_axis": "along c (towards a neighbouring Y)", "isotope": "59Co", "quadrupole_coupling_size_MHz": 122, "highest_NQR_line_MHz": 26.1}, "Sn": {"Vzz_1e21_V_per_m2": 0.96, "asymmetry": 0.0}}}, "ground_state": {"method": "r²SCAN", "program": "dft", "energy_above_hull_meV_per_atom": 58, "magnetic_order": "none"}, "notes_on_the_results": {"notes": ["By Löwdin's projections, Co's d orbitals hold 7.99 electrons, and dxy + dx²−y² − (dxz + dyz)/2 − dz² is −0.08, with z along the axis of Vzz. These counts move charge from anions to cations, so they compare only between sites with like neighbours, and to about 0.03 electron. A positive imbalance makes Vzz more positive, but uneven p orbitals, which aren't counted, often outweigh it.", "At La, Y and Sn, a coarser mesh of k-points may change the gradient by up to a quarter, or by 0.04 × 10²¹ V/m² where it is small."]}, "run_times": {"this_property": ["r²SCAN single point with electric field gradients, 2 runs (5 atoms): 21 s (1,296 k-points) and 41 s (2,816 k-points) on 4 vCPUs (AMD EPYC).", "r²SCAN single point (5 atoms, 588 k-points): 17 s on 4 vCPUs (AMD EPYC).", "Together these used 5.3 vCPU-minutes."]}}